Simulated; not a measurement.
{"formula": "YIrZn4", "space_group": "F-43m", "property": "refractive index and optical absorption", "method": {"name": "r²SCAN by independent particles, moved to HSE06's gap, without excitons, local fields, phonons or spin–orbit coupling", "program": "dft", "known_error": "In our tests on 54 crystals with direct gaps over 1.2 eV, it missed the refractive index measured below the gap by 3% on average, while Abbe numbers were about a quarter too high, and absorption near the edge was often only half the measured."}, "notes": ["If p, d or f levels of Ir form a band edge, spin–orbit coupling mixes them, which can brighten a weak or forbidden transition, though not one that parity forbids.", "The onsets share the error of HSE06's gap. In our tests on nine compounds of Pd, Pt or Ir without moments, none an oxide, fluoride or chloride, HSE06 missed the measured gap by 0.3 eV on average, either way.", "The remaining notes are on the crystal's structure and ground state.", "In an intermetallic compound, boride, carbide or silicide of a transition metal, the gap in r²SCAN can be too wide as well as too narrow."], "caution": "Some of these results are doubtful; see the notes after them.", "values": {"refractive_index_at_long_wavelengths": 4.6, "electronic_permittivity": 21.1, "refractive_index_at_589_nm": 5.88, "abbe_number": null, "onset_of_direct_absorption_at_1_per_μm_eV": 1.27, "onset_above_band_gap_eV": 0.28, "onset_of_direct_absorption_at_10_per_μm_eV": 1.5, "direct_absorption_at_589_nm_per_μm": 42, "efficiency_of_an_ideal_solar_cell_0.5_μm_thick_by_direct_absorption_percent": 23.8}, "structure": {"cell": {"a": 7.156}, "sites": [["Y", "4a", 0, 0, 0], ["Ir", "4c", 0.25, 0.25, 0.25], ["Zn", "16e", 0.6238, 0.6238, 0.6238]], "relaxed_in": "r²SCAN", "starting_structure": "a calculated one from the Alexandria database"}, "ground_state": {"method": "r²SCAN", "program": "dft", "energy_above_hull_meV_per_atom": 0, "magnetic_order": "none"}, "notes_on_the_results": {"notes": ["Every transition is moved up by 0.23 eV, which makes the least direct gap 1.24 eV, as in HSE06. The band gap in HSE06 is 0.99 eV, and without phonons nothing is absorbed between the two.", "The transition across r²SCAN's least direct gap, at W, is weak: its Kane energy 2|p|²/m is 0.98 eV, as a mean over polarisations. The first transition at that point whose mean Kane energy is 1 eV or more lies 0.06 eV higher.", "Up to 8 eV, the mean ε₂, smoothed by 0.1 eV, has peaks of 32 at 2.8 eV and 28 at 4.1 eV.", "Light of 589 nm lies above the direct gap, so the index there is the real part of a complex one, which we haven't tested and which can change fast with the wavelength. The index doesn't rise from 656 nm to 486, where it is 5.88 and 5.00, so it has no Abbe number.", "Sunlight (AM1.5G) offers 48.6 mA/cm² above the band gap of 0.99 eV, of which a film 500 nm thick on a mirror, with no reflection at its front, absorbs 37.0 by direct transitions. With only the radiative loss of a perfect absorber with that gap, a film's efficiency would be 23.8%.", "Spin–orbit coupling, which is left out, widens the band gap by 0.05 eV, but hardly changes the least direct one."]}, "run_times": {"this_property": ["HSE06 single point with band energies (6 atoms, 6×6×6 k-mesh, bands at 2 k-points): 18 s on 16 vCPUs (AMD EPYC).", "r²SCAN single point with independent-particle optics (6 atoms, 6×6×6 k-mesh, 68 bands, k·p interpolation between the k-points): 23 s on 4 vCPUs (AMD EPYC).", "r²SCAN single point with independent-particle optics (6 atoms, 6×6×6 k-mesh, 1 k-point for the optics, 19 empty bands): 9 s on 4 vCPUs (AMD EPYC).", "Together these used 6.9 vCPU-minutes."]}}